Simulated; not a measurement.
{"formula": "NaIn3Cr2Cl9", "space_group": "C2/m", "property": "relaxed structure and formation energy", "method": {"name": "r²SCAN+U+rVV10 (U = 1 eV on Cr)", "program": "dft", "known_error": "On oxides and halides with a U in our tests, it missed measured formation enthalpies by 0.03 eV per atom and volumes by 2% on average. Its competing phases and elements may have used any of our builds. Put on one zero, their energies agreed within 0.13 meV per atom in nine of ten, but about one magnetic run in fifty ended in another state."}, "notes": ["A learned potential took the relaxation's first steps, and DFT finished it. No distortion of lower symmetry was looked for, except any that an order of spins or orbitals brings, so the crystal may be unstable against one.", "The hull is built from a list of measured and predicted phases of these elements, in the same method. Most of those were relaxed by a learned potential and then loosely by DFT, which in a few left the potential's cell as it was.", "The energies of the metals with a U, and of O₂, F₂ and Cl₂, each have a shift that is fitted to measured formation enthalpies.", "A label such as In1 counts that element's sites, in the structure's order.", "The formation energy is relative to bcc Na, fcc In, Cr's fitted energy and Cl₂'s fitted energy.", "Our list of phases has no other structure of this formula, so none was compared.", "In our tests on five chlorides and bromides, the gap in r²SCAN with a U was up to 1.5 eV too narrow.", "r²SCAN+U+rVV10 can choose the wrong magnetic order, or give one to a crystal that really has none."], "caution": "Some of these results are doubtful; see the notes after them.", "structure": {"cell": {"a": 12.265, "b": 6.941, "c": 8.619, "beta": 90.56}, "sites": [["Na", "2a", 0, 0, 0], ["In", "2c", 0, 0, 0.5], ["In", "4i", 0.3241, 0, 0.1395], ["Cr", "4i", 0.3343, 0, 0.6611], ["Cl", "2d", 0, 0.5, 0.5], ["Cl", "4f", 0.25, 0.25, 0.5], ["Cl", "4i", 0.1729, 0, 0.8242], ["Cl", "8j", 0.0885, 0.2608, 0.1833]], "relaxed_in": "r²SCAN+U+rVV10 (U = 1 eV on Cr)", "before_relaxation": {"source": "a calculated one from the Alexandria database", "space_group": "P-3m1", "cell": {"a": 7.108, "c": 8.758}, "sites": [["Na", "1a", 0, 0, 0], ["In", "1b", 0, 0, 0.5], ["In", "2d", "1/3", "2/3", 0.1438], ["Cr", "2d", "1/3", "2/3", 0.6604], ["Cl", "3f", 0.5, 0, 0.5], ["Cl", "6i", 0.1758, 0.8242, 0.8155]]}}, "values": {"formation_energy_eV_per_atom": -1.276, "energy_above_hull_meV_per_atom": 49, "band_gap_eV": 0.27, "gap_is_direct": true, "least_direct_gap_eV": 0.27, "density_g_per_cm3": 3.58, "volume_Å3_per_atom": 24.46, "magnetic_order": "ferromagnetic", "kind_of_order_is_decided_in_this_method": false, "net_moment_μB_per_formula_unit": 7.0, "dimensions_of_bonding": 3, "is_polar": false, "nearest_neighbours_Å": {"Cr–Cl": 2.33, "Na–Cl": 2.62, "In–Cl": 3.27}, "neighbours": {"Na": "6 Cl (2 at 2.62 and 4 at 2.63 Å) [NaCl₆ octahedron]", "In1": "12 Cl at 3.46 to 3.52 Å [InCl₁₂ cuboctahedron]", "In2": "12 Cl at 3.27 to 3.77 Å [InCl₁₂ cuboctahedron]", "Cr": "6 Cl at 2.33 to 2.47 Å [CrCl₆ octahedron]", "Cl1 and Cl2": "2 Cr at 2.45 to 2.47 Å (180° apart) and 4 In at 3.47 to 3.77 Å", "Cl3 and Cl4": "1 Cr at 2.33 to 2.44 Å, 1 Na at 2.62 to 2.63 Å and 4 In at 3.27 to 3.66 Å"}, "lowest_mixture_of_other_formulas": [{"formula": "In7Cl9", "space_group": "Pa-3", "share_of_atoms": 0.444, "formation_energy_eV_per_atom": -1.074, "structure_is_from": "the Materials Project"}, {"formula": "CrCl2", "space_group": "Pnnm", "share_of_atoms": 0.4, "formation_energy_eV_per_atom": -1.346, "structure_is_from": "the Materials Project"}, {"formula": "NaCl", "space_group": "Fm-3m", "share_of_atoms": 0.1, "formation_energy_eV_per_atom": -2.091, "structure_is_from": "the Materials Project"}, {"formula": "Na3InCl6", "space_group": "P-31c", "share_of_atoms": 0.056, "formation_energy_eV_per_atom": -1.81, "structure_is_from": "the Materials Project"}], "energy_above_that_mixture_meV_per_atom": 49}, "notes_on_the_results": {"notes": ["The crystal's relaxation began in space group P-3m1 with 15 atoms in the primitive cell, and didn't keep that symmetry.", "Through its 6 Cl, Na shares faces with 8 In, and corners with 6 Cr. Through its 12 Cl, In1 shares faces with 2 Na, 6 In and 6 Cr, and corners with 12 In. Through its 12 Cl, In2 shares faces with 3 Na, 6 In and 5 Cr, and corners with 12 In. Through its 6 Cl, Cr shares faces with 8 In, and corners with 3 Na and 3 Cr (Cr–Cl–Cr 180°).", "The magnetic order is undecided, since the lowest states are too close to rank with confidence.", "Occupations of the d shells' natural orbitals, out of 1 for each spin, with U = 1 eV on Cr: Cr, majority 0.99 × 3, 0.67, 0.32 and minority 0.20, 0.16, 0.07, 0.06 × 2.", "The electrons with a U may settle in several states, and this is the lowest that a search found in this cell.", "The band gap is direct, at the zone-boundary point k = (1, 0, −0.5). Both edges of the gap belong to the majority spin. Here k is in the reciprocal axes of the conventional cell."]}, "run_times": {"relaxation_and_ground_state": ["The learned potential PET-OMat, first guess at the structure, which DFT may not use (15 atoms): 11 s on 4 vCPUs (Intel Xeon).", "r²SCAN+U+rVV10 single point (15 atoms, 36 k-points, spin-polarised): 53 s on 4 vCPUs (Intel Xeon).", "r²SCAN+U+rVV10 search for the lowest filling of the orbitals, 3 runs (15 atoms, 9 k-points, spin-polarised, light settings): 13 to 96 s each on 4 vCPUs, summing to 2.2 min.", "r²SCAN+U+rVV10 single point, 7 runs (15 atoms, spin-polarised): from 14 s (18 k-points, light settings) to 27 s (36 k-points) on 4 vCPUs, summing to 2.6 min.", "r²SCAN+U+rVV10 single point, 20 runs (spin-polarised): from 6 s (15 atoms, 36 k-points, light settings) to 32 s (30 atoms, 24 k-points, light settings) on 16 vCPUs, summing to 5.4 min.", "r²SCAN+U+rVV10 relaxation, 8 runs (spin-polarised): from 23 s (15 atoms, 120 k-points, 2 steps) to 3.3 min (30 atoms, 36 k-points, 13 steps) on 16 vCPUs, summing to 11 min.", "r²SCAN+U+rVV10 single point with band energies, 2 runs (15 atoms, 120 k-points, spin-polarised): 20 s (bands at 17 k-points) and 33 s (bands at 115 k-points) on 16 vCPUs (Intel Xeon).", "Together these used 4.9 vCPU-hours."]}}